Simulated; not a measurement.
{"formula": "GdMnO3", "space_group": "Pnma", "property": "the elastic constants, and the bulk, shear and Young's moduli, in a hybrid", "method": {"name": "small strains in a hybrid, starting from the crystal as relaxed in r²SCANh", "program": "dft", "run_in": "r²SCANh", "as_run": ["The DFT code strained the relaxed crystal in r²SCANh. Its stresses aren't corrected for its coarse k-mesh, since we make no such correction for a magnetic insulator."], "in_general": "The crystal is strained slightly along each independent direction, in the hybrid that relaxed it and its own magnetic order. Each cell's atoms are relaxed on a coarse k-mesh, and r²SCAN's change of stress on a fine one corrects for that, except in a magnetic or correlated insulator, or where a strain nearly closes r²SCAN's gap. The moduli are Hill's means at 0 K. The DFT code relaxes the crystal and each strained cell's atoms, and gives the stresses. Our own scripts combine them and fit the constants."}, "notes": ["The DFT code strained the relaxed crystal in r²SCANh. Its stresses aren't corrected for its coarse k-mesh, since we make no such correction for a magnetic insulator."], "structure": {"cell": {"a": 5.863, "b": 7.413, "c": 5.315}, "sites": [["Gd", "4c", 0.0815, 0.25, 0.4831], ["Mn", "4a", 0, 0, 0], ["O", "4c", 0.468, 0.25, 0.6045], ["O", "8d", 0.1742, 0.5506, 0.7066]], "relaxed_in": "r²SCANh", "starting_structure": "a measured one from the Crystallography Open Database"}, "values": {"bulk_modulus_in_GPa": 171, "shear_modulus_in_GPa": 80, "Young's_modulus_in_GPa": 208}, "notes_on_the_results": {"notes": ["Elastic constants in GPa (atoms relaxed under strains of about 1%, x along a and y in the plane of a and b): C₁₁ = 210, C₁₂ = 146, C₁₃ = 110, C₂₂ = 318, C₂₃ = 133, C₃₃ = 270, C₄₄ = 93.7, C₅₅ = 81.4, C₆₆ = 99.7.", "A polycrystal, by Hill's mean: bulk modulus 171 GPa, shear modulus 80.1 GPa, Young's modulus 208 GPa, Poisson's ratio 0.30."]}, "run_times": {"this_calculation": ["r²SCANh relaxation in a fixed cell for the elastic constants, 7 runs (20 atoms, 32 k-points, spin-polarised): from 49 s (2 steps) to 97 s (5 steps) on 16 vCPUs, summing to 8.8 min."]}}